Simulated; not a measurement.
{"formula": "Y5Rh2Te2", "space_group": "Cmce", "property": "magnetic ground state among collinear orders", "method": {"name": "r²SCAN+rVV10", "program": "dft", "known_error": "On metals with no moment on V to Ni or in an f shell in our tests, it told rightly whether a magnet has a net moment or is an antiferromagnet in 4 of 7, gave moments to 7 of 18 that have no magnetic order, and made weak magnets' moments several times too large. Its competing phases and elements may have used any of our builds. Put on one zero, their energies agreed within 0.13 meV per atom in nine of ten, but about one magnetic run in fifty ended in another state."}, "notes": ["The moments are spins alone, and a site's is that within a sphere whose radius is about 0.4 of its atom's shortest bond.", "A label such as Y1 counts that element's sites, in the structure's order.", "The values with spin–orbit coupling rest on a further run, with no atom moved and the spins started along c. All the others leave it out.", "The polarisation is averaged over about 0.1 eV."], "caution": "Some of these results are doubtful; see the notes after them.", "structure": {"cell": {"a": 15.581, "b": 7.74, "c": 7.7}, "sites": [["Y", "4a", 0, 0, 0], ["Y", "16g", 0.1184, 0.1604, 0.3412], ["Rh", "8f", 0, 0.1391, 0.6379], ["Te", "8d", 0.2091, 0, 0]], "relaxed_in": "r²SCAN+rVV10", "starting_structure": "a calculated one from the Alexandria database"}, "values": {"magnetic_order": "ferromagnetic", "kind_of_order_is_decided_in_this_method": false, "net_moment_μB_per_formula_unit": 1.0, "magnetisation_T": 0.05, "site_moments_μB": {"Y1": 0.04, "Y2": 0.07}, "spin_polarisation_at_fermi_level_percent": 18, "with_spin_orbit": {"net_spin_moment_μB_per_formula_unit": 0.91}, "without_it_on_the_same_k_points": {"net_spin_moment_μB_per_formula_unit": 0.93}, "list_of_orders": [{"order": "parallel spins", "energy_meV_per_magnetic_atom": 0}, {"order": "no moments", "energy_meV_per_magnetic_atom": 3.4}]}, "ground_state": {"method": "r²SCAN+rVV10", "program": "dft", "energy_above_hull_meV_per_atom": 16}, "notes_on_the_results": {"notes": ["By their coarse meshes of k-points, the list's energies can be several meV off.", "The magnetic order is undecided, since a rougher run with opposed spins, which are slight within the atomic spheres, ended near or below parallel spins and wasn't followed up. The values are for the lowest of the other states. The pairs that Te bridges at over 140° are Y–Te–Y at 6.15 Å (146°) and 6.20 Å (147°). DFT often gives a metal weak moments that the real one lacks, so this one's may not be real.", "No state is clearly lower than this one, of those found from eight collinear starts. The list's distances and energies, per Y, are from rougher runs with fewer k-points, on the structure relaxed from parallel spins. With the full k-points, and relaxed only where that promised a gain, the best other state lies 4.4 meV per Y higher. One rougher run, whose opposed spins are slight within the atomic spheres, ended 2.8 meV per Y above parallel spins, and isn't counted among the other states. So parallel spins may lead by less or not at all."]}}